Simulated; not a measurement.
{"property": "capture of carriers at a defect's level", "host": "β-Si₃N₄", "formula": "Si3N4", "space_group": "P6_3/m", "defect": "Hf on a site of Si next to P on a site of Si", "symbol": "Hf_Si–P_Si", "level": "(-1/-2)", "method": "Every value is calculated by DFT, and not measured, in our plane-wave PAW DFT code. Each is under its method's name: the screened hybrid HSE06; DD-r²SCAN, which is r²SCAN with a share of 1/ε∞ = 0.248 of unscreened exact exchange; the middle-range hybrid HISS; or plain r²SCAN, whose gap is too narrow. The cell has 168 sites, on r²SCAN's lattice, with one mean-value k-point and smooth cutoffs centred on 480 eV (HSE06 and HISS) and 510 eV (DD-r²SCAN and r²SCAN). Each charge's start came from a search of many sites, shapes and spins in r²SCAN and HSE06, on an earlier build. HSE06 relaxed those starts. To find two states that a downhill path joins, one charge's structure is then given the other charge and relaxed. Each method relaxed both states at those spins, and followed each along the line through the minima, with closed shells kept unpolarised. Lower electronic states were searched for at both minima's structures, and not at the other points. The points take a looser SCF tolerance than the default, which moved a test's energy by under 0.2 meV. Where the carrier leaves its orbital on the defect, the difference of the two curves is extended as a straight line. Levels have Kumagai and Oba's correction (Phys. Rev. B 89, 195205), and count from that method's own band edges. The ions beyond the cell are added, as a second vibration that a point charge displaces, to the relaxation energies, Huang–Rhys factors, light, barriers and cross-sections. Cross-sections follow Alkauskas, Yan and Van de Walle (Phys. Rev. B 90, 075202), on each method's anharmonic curves. All take HSE06's electron–phonon coupling with the bands within 26 meV of the edge, uncorrected for the cell's charge, and a point charge's Sommerfeld factor at HSE06's harmonic mean mass. That analysis is by our own code. There is no spin–orbit coupling, dispersion term, vibrational entropy or narrowing of the gap by vibrations.", "lab_check": {"result": "This kind missed most of the marks that were set before it was compared with measurements. Only its levels passed. The figures are HSE06's, mostly for Si, Ge and GaN, and no gate oxide or silicon nitride was checked.", "levels": "Passed in HSE06 and DD-r²SCAN, and missed in the other two. 55 of 57 were found, and missed by 0.13 eV on average (10% of the gap), and by up to 0.67. DD-r²SCAN's missed by 0.13, HISS's by 0.18 and r²SCAN's by 0.28. Differences within a host missed by 0.14 eV, which is 90% of their mean size, though those over 0.2 eV had the right sign in 93% of pairs. The only three in oxides (Ga₂O₃ and ZnO) were all about 0.4 eV too shallow (34 to 71% of their depth). HSE06's gaps of GaN and AlN are 8% too narrow, and the other hybrids' 5 to 16% too wide. Oxides' gaps may be further off.", "relaxation_energies": "Missed. 20 were too large by 0.17 eV on average (53% of the measured mean), as an offset and not a factor, and the other hybrids' were larger still. In GaN about 0.07 eV of that comes from how the measured ones are defined. Changes within a host were good to 28%, and those over 0.1 eV had the right sign in 96% of pairs. Ten phonon energies were 37% too low, largely as they leave out the ions beyond the cell.", "light": "Missed. All 16 energies were too low, by 0.45 eV on average (17%; DD-r²SCAN's missed by 12% and HISS's by 11%) and by up to 1.3 in ZnO, though changes over 0.2 eV within a host all had the right sign. Ten widths in GaN were within 11% on average, but their order was unreliable.", "cross_sections": "Missed badly. 30 of 44 got a value. The 16 that release under three times their relaxation energy were off by a median factor of 10, and by up to 10⁵. The other 14 were off by a median factor of about 6,000, and by up to 10¹⁰ or more, nearly all too low, as were all 7 at attractive centres.", "barriers": "Missed. The cross-sections' own had a value for only 11, which missed by 0.02 eV on average, or as much as their size. Of the 16 classical barriers on the curves, 8 were under 0.1 eV, and the rest were 0.12 to 2.3 eV. So a high barrier or a small cross-section here doesn't show that the real capture is slow."}, "known_error": "A random sample, of 69 levels of 25 defects, was repeated in HSE06 in a cell about twice as large, at one k-point. In gaps over 2 eV the levels moved by 0.3% of the gap on average, the relaxation energies by 1.5% of their mean and the barriers by 5% of theirs. In narrower gaps those were 1.3%, 7% and 27%, the last mostly in a few cases. Cross-sections typically moved under twofold, but at worst by over 10⁵ (in Ge). By the later, fuller set of those repeats, about one in nine distances between the minima, and one in seven Huang–Rhys factors, moved by 10% or more. Searching 26 crossings in all coordinates changed their barriers by about 20% of their mean, and lowered 5 by over 0.1 eV. In a small cell, VASP's HSE06 repeated 172 sums of the two relaxation energies to 0.3% of their mean in the wider gaps, and to 0.5% in the narrower. In one more it ended in another electronic state, and was 55% higher. A barrier that rests on an extended curve is rough. Searching 61 defects again, with three times the random moves, found a lower state at 7 of their 183 stable charges (4%).", "definitions": "Q is the mass-weighted distance along the straight line from the higher charge's minimum (x = 0) to the lower's (x = 1). A charge's relaxation energy is its energy at the other's structure above its own minimum. Its phonon energy is from the cell's curvature along Q about that minimum, and its Huang–Rhys factor counts the phonons in its relaxation. A barrier on the curves is the least classical energy at which the two states meet, with the carrier at its band's edge. Tunnelling or a crossing off the line can make a real activation energy far lower, and a repulsive centre's field adds to it. Marcus's is (released − λ)²/4λ, for the mean relaxation energy λ, where the two are within twofold. A capture is inverted if it releases more than the final charge's relaxation energy. Light's energies are vertical ones, between the level and that band's edge. They're given where they lie in the gap and both charges keep the carrier on the defect, and don't show that it glows. A width is at half height, for a Gaussian. It takes one vibration along the line for all those in the cell, and so is narrower than they would give wherever soft and stiff ones both take part. A cross-section is for direct capture by many phonons alone, into one final structure, and is the coefficient over √(3kT/m), with the density-of-states mass. It leaves out capture through excited or hydrogen-like states, other vibrations, Auger capture and light, so a real one can be far larger. The carrier is taken to be in its band, though many oxides trap holes by themselves. A host's atom between the sites, with an empty site beside it, has sometimes just swung aside by about 1 Å, with its bonds whole. A small v is a vacancy.", "notes_with_values_in_HSE06_unless_they_name_another_method": ["Some of these results are doubtful; see the notes after them."], "band_gap_eV": {"HSE06": 5.77, "DD-r²SCAN": 6.95, "HISS": 6.62, "r²SCAN": 4.99}, "level_above_valence_band_eV": {"HSE06": 4.86, "DD-r²SCAN": 5.42, "HISS": 5.46, "r²SCAN": 4.19}, "distance_between_the_minima_u½Å": {"HSE06": 2.77, "DD-r²SCAN": 2.77, "HISS": 2.72, "r²SCAN": 2.79}, "longest_move_of_an_atom_Å": {"HSE06": 0.22, "DD-r²SCAN": 0.21, "HISS": 0.2, "r²SCAN": 0.24}, "part_of_each_relaxation_energy_from_ions_beyond_the_cell_eV": 0.21, "states": [{"charge": -1, "net_spin_μB": 0, "structure_in_HSE06": "One P lies between the sites, with 3 N at 1.67 to 1.75 Å. One Hf lies on a 4-fold site of Si, with 5 N at 1.99 to 2.81 Å. A 4-fold site of Si is empty, 1.54 Å from the P and 2.67 Å from the Hf. Those two atoms are 3.27 Å apart.", "relaxation_energy_eV": {"HSE06": 1.16, "DD-r²SCAN": 1.24, "HISS": 1.23, "r²SCAN": 1.19}, "phonon_energy_meV": {"HSE06": 33, "DD-r²SCAN": 34, "HISS": 34, "r²SCAN": 33}, "Huang_Rhys_factor": {"HSE06": 31.0, "DD-r²SCAN": 32.0, "HISS": 32.0, "r²SCAN": 31.0}}, {"charge": -2, "net_spin_μB": 1, "structure_in_HSE06": "One P lies between the sites, with 3 N at 1.63 to 1.76 Å. One Hf lies 0.37 Å from a 4-fold site of Si, with 5 N at 2.01 to 2.72 Å. A 4-fold site of Si is empty, 1.61 Å from the P and 2.68 Å from the Hf. Those two atoms are 3.39 Å apart.", "relaxation_energy_eV": {"HSE06": 0.89, "DD-r²SCAN": 0.97, "HISS": 0.94, "r²SCAN": 0.9}, "phonon_energy_meV": {"HSE06": 31, "DD-r²SCAN": 32, "HISS": 32, "r²SCAN": 31}, "Huang_Rhys_factor": {"HSE06": 24.0, "DD-r²SCAN": 25.0, "HISS": 25.0, "r²SCAN": 24.0}}], "electron_capture": {"reaction": "Hf_Si–P_Si(-1) + e⁻ → Hf_Si–P_Si(-2)", "centre": "repulsive", "energy_released_eV": {"HSE06": 0.91, "DD-r²SCAN": 1.53, "HISS": 1.16, "r²SCAN": 0.8}, "barrier_on_the_curves_eV": {"HSE06": 0.0, "HISS": 0.02, "r²SCAN": 0.0}, "Marcus's_barrier_eV": {"HSE06": 0.0, "DD-r²SCAN": 0.04, "HISS": 0.0, "r²SCAN": 0.01}, "emitted_light_eV": {"DD-r²SCAN": 0.56, "HISS": 0.22}, "absorbed_light_that_frees_the_carrier_eV": {"HSE06": 2.07, "DD-r²SCAN": 2.78, "HISS": 2.39, "r²SCAN": 1.98}, "direct_multiphonon_cross_section_at_300_K_cm²": {"HSE06": 7.9e-17, "DD-r²SCAN": 5.7e-18, "HISS": 4.7e-17, "r²SCAN": 7.3e-17}, "its_range_among_the_hybrids_in_decades": 1.1, "in_HSE06": {"coupling_eV_per_u½Å": 0.049, "coupling_taken_at": "Hf_Si–P_Si(-2)", "Sommerfeld_factor_at_300_K": 0.0019, "coefficient_at_300_K_cm³_per_s": 1.1e-09, "cross_section_cm²": {"150 K": 1.3e-17, "450 K": 1.7e-16}, "its_activation_energy_near_300_K_eV": 0.06}}, "hole_capture": {"reaction": "Hf_Si–P_Si(-2) + h⁺ → Hf_Si–P_Si(-1)", "centre": "attractive", "energy_released_eV": {"HSE06": 4.86, "DD-r²SCAN": 5.42, "HISS": 5.46, "r²SCAN": 4.19}, "barrier_rests_on_an_extended_curve_in": "r²SCAN", "barrier_on_the_curves_eV": {"HSE06": "over 2.5", "DD-r²SCAN": "over 2.5", "HISS": "over 2.5", "r²SCAN": "over 2.5"}, "Marcus's_barrier_eV": {"HSE06": "over 2.5", "DD-r²SCAN": "over 2.5", "HISS": "over 2.5", "r²SCAN": 2.38}, "emitted_light_eV": {"HSE06": 3.69, "DD-r²SCAN": 4.18, "HISS": 4.24, "r²SCAN": 3.01}, "its_width_at_0_K_eV": {"HSE06": 0.57, "DD-r²SCAN": 0.59, "HISS": 0.6, "r²SCAN": 0.58}, "absorbed_light_that_frees_the_carrier_eV": {"HSE06": 5.75, "DD-r²SCAN": 6.39, "HISS": 6.4}, "doubts_on_the_cross_section": "In HSE06 the capture releases over three times its relaxation energy, where one vibration gives far too little, and other routes usually take over. An attractive centre often captures much faster through its hydrogen-like states.", "direct_multiphonon_cross_section_at_300_K_cm²": {"HSE06": "under 1e-24", "DD-r²SCAN": "under 1e-24", "HISS": "under 1e-24", "r²SCAN": "under 1e-24"}, "in_HSE06": {"coupling_eV_per_u½Å": 0.023, "coupling_taken_at": "Hf_Si–P_Si(-1)", "Sommerfeld_factor_at_300_K": 41.0}}, "agreement_between_methods": {"the_level_lies": {"in the gap's upper half": "HSE06, DD-r²SCAN, HISS and r²SCAN"}, "the_lower_barrier_on_the_curves_is": {"the electron's": "HSE06, DD-r²SCAN, HISS and r²SCAN"}, "the_electron's_capture_is": {"inverted": "HSE06, DD-r²SCAN and HISS", "not inverted": "r²SCAN"}, "the_hole's_capture_is": {"inverted": "HSE06, DD-r²SCAN, HISS and r²SCAN"}, "range_of_λ_among_the_hybrids_as_percent_of_its_mean": 7}, "atoms_in_HSE06": {"orbital_that_takes_the_carrier": "By Löwdin's projections at x = 0.5 and one k-point, which can make like atoms differ, it has 52% on Hf1 (mostly d), 9% on Si1 (mostly p) and 5% on P1 (mostly p), and 4% on the half of the atoms that is furthest from the defect.", "bonds_and_near_distances_that_change_most_Å_from_-1_to_-2": ["Hf1–Si1 3.14 → 2.86", "N9–Hf1 2.812 → 2.716", "N6–Hf1 2.007 → 2.096", "Si1–N8 1.737 → 1.815", "N4–Hf1 2.994 → 3.070", "N5–Hf1 1.990 → 2.033", "N1–P1 1.675 → 1.633"], "columns": "atom | place at x = 0, in Å from the defect's middle | move to x = 1, in Å | moments at x = 0 and 1, in μB | Bader charges likewise", "nearest_atoms": ["P1 | 0.89 0.58 -0.99 | 0.01 0.10 -0.10 | 0.00 0.03 | 2.11 2.11", "Hf1 | -0.48 -0.36 1.82 | 0.10 -0.12 0.01 | 0.00 0.37 | 2.50 2.24", "N1 | 0.78 -0.52 0.27 | 0.04 0.21 -0.05 | 0.00 0.05 | -2.15 -2.26", "N2 | -0.55 1.55 -0.86 | -0.01 0.04 -0.03 | 0.00 0.00 | -2.30 -2.31", "N3 | 0.62 -0.51 -2.34 | -0.02 -0.01 -0.01 | 0.00 0.00 | -2.29 -2.29", "N4 | -2.06 -0.94 -0.65 | -0.01 0.00 -0.04 | 0.00 0.00 | -2.30 -2.30", "N5 | -2.33 -1.01 2.18 | 0.01 -0.01 -0.02 | 0.00 0.01 | -2.22 -2.26", "N6 | -0.62 1.63 2.04 | 0.02 -0.04 0.00 | 0.00 0.01 | -2.21 -2.25", "N7 | 0.48 -0.71 3.60 | 0.00 0.02 0.08 | 0.00 0.03 | -2.22 -2.28", "N8 | 3.02 -1.03 -0.93 | -0.03 -0.01 0.04 | 0.00 0.01 | -2.38 -2.37", "N9 | -0.61 -3.16 2.04 | -0.02 -0.02 0.01 | 0.00 0.02 | -2.38 -2.39", "Si1 | 2.19 -1.43 0.54 | -0.12 0.06 0.09 | 0.00 0.16 | 3.19 3.06"]}, "curves_in_HSE06": {"columns": "x | Q in u½Å | the cell's energy in eV above its own minimum, of Hf_Si–P_Si(-1) | of Hf_Si–P_Si(-2). Brackets mark a point that the curve leaves out, as one charge's electrons are changing their state there or before it, and a dash one that wasn't obtained.", "points": ["-1.61 | -4.45 | 2.601 | –", "-1.19 | -3.28 | 1.404 | (2.743)", "-0.78 | -2.16 | 0.604 | 1.879", "-0.38 | -1.05 | 0.142 | 1.208", "0.00 | 0.00 | 0.000 | 0.685", "0.25 | 0.69 | 0.060 | 0.407", "0.50 | 1.38 | 0.240 | 0.191", "0.75 | 2.08 | 0.539 | 0.051", "1.00 | 2.77 | 0.957 | 0.000", "1.42 | 3.94 | 1.934 | 0.166", "1.79 | 4.96 | 3.066 | 0.625", "2.15 | 5.96 | 4.439 | 1.420", "2.52 | 6.98 | 6.086 | 2.617"]}, "host_crystal": {"primitive_cell_Å": ["0.0000 0.0000 -2.9061", "3.8027 -6.5865 0.0000", "-7.6055 0.0000 0.0000"], "supercell_matrix": [[0, 2, 1], [0, 1, -1], [-4, -1, 0]], "nearest_image_Å": 13.2, "means_over_directions_in_r²SCAN": {"optical_permittivity": 4.02, "static_permittivity": 7.75, "mean_longitudinal_optical_phonon_meV": 130}, "masses_of_one_band_and_valley_in_HSE06": {"electron": {"density_of_states": 0.71, "harmonic_mean": 0.47}, "hole": {"density_of_states": 1.0, "harmonic_mean": 0.96}}}, "notes_on_the_results": {"notes_with_values_in_HSE06_unless_they_name_another_method": ["This Hf_Si–P_Si(-1) lies 0.08 eV above the lowest that was found at that charge, and so is metastable. The level between the two charges' lowest states is at 4.93 eV from the valence band's edge.", "In Hf_Si–P_Si(-1), P has left its site.", "In Hf_Si–P_Si(-2), P has left its site.", "Hf_Si–P_Si(-2) is never the lowest charge (a negative U), by at least 0.27 eV: -1 and -3 are equal at 4.66 eV from the valence band's edge."]}, "run_times": ["HSE06 relaxation and search for lower electronic states in our DFT code, 4 runs (168 atoms): 19 to 28 s each on one H100.", "HSE06 in our DFT code: both charges' relaxations, the points of both curves, and the searches for lower electronic states (168 atoms): 174 s on one H100.", "HSE06 relaxation of the perfect supercell, and band edges in the primitive cell, in our DFT code (168 atoms): 27 s on one H200.", "HSE06 electron–phonon couplings with the band edges in our DFT code (168 atoms): 108 s on one H100.", "DD-r²SCAN in our DFT code: both charges' relaxations, the points of both curves, and the searches for lower electronic states (168 atoms): 178 s on one H100.", "DD-r²SCAN relaxation of the perfect supercell, and band edges in the primitive cell, in our DFT code (168 atoms): 17 s on one H200.", "HISS in our DFT code: both charges' relaxations, the points of both curves, and the searches for lower electronic states (168 atoms): 212 s on one H100.", "HISS relaxation of the perfect supercell, and band edges in the primitive cell, in our DFT code (168 atoms): 37 s on one H200.", "r²SCAN in our DFT code: both charges' relaxations, the points of both curves, and the searches for lower electronic states (168 atoms): 511 s on 32 vCPUs (Intel Xeon 6975P-C).", "r²SCAN relaxation of the perfect supercell, and band edges in the primitive cell, in our DFT code (168 atoms): 12 s on 32 vCPUs (AMD EPYC)."]}